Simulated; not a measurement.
{"material": "perovskite BaTiO₃, as a (111) film clamped to the lattice of SrRuO₃", "wanted": "its permittivity, soft modes and gap, as a capacitor's dielectric", "series": ["perovskite ATiO₃, as a (111) film clamped to the lattice of SrRuO₃: A changes", "perovskite BaTiO₃, as a (hkl) film clamped to the lattice of SrRuO₃: the film's plane changes"], "method": "Plane-wave PAW DFT in VASP 6.6.1 (a patched build, r10), at 0 K and without spin, in a neutral periodic cell, Ba₄Ti₄O₁₂. It has a cutoff of 600 eV, mostly the GW potentials, a correction for Pulay stress, and 16 k-points, moved a quarter of a step off Γ. The learned potential PET-MAD searched for distortions from 33 shaken starts, and PBEsol relaxed its lowest minimum. Each functional relaxed the atoms and the lattice itself, and went on downhill wherever a vibration at Γ was unstable, alone or with a strain, whose stiffness was taken from the learned potential. So only distortions with this cell's period were tried. The film is a bulk cell with no surfaces, which can stretch and shear out of its plane. Its strain is counted from the stress-free cell's lattice in the same functional, made cubic at its own volume, and is positive in tension. The electrode gives only its lattice, which is relaxed in that functional without spin. The misfit is between the two crystals' lattices, each averaged to its ideal phase's symmetry. Force constants are by central differences: along all 57 directions in PBEsol, and along the soft and polar ones (6 in r²SCAN+rVV10 and 7 in the LDA) in the others, with PBEsol's between the rest. Optical permittivities and Born charges are by perturbation theory, which VASP doesn't have for meta-GGAs. So each permittivity that is labelled r²SCAN+rVV10 has that functional's structure and forces, but PBEsol's optical part and Born charges on that structure. For fields of 1 MV/cm, the atoms are relaxed at fixed strain under the field's forces on their zero-field Born charges, with the symmetry that the field leaves. Gaps are on a finer mesh through Γ. A hybrid's is for the r²SCAN+rVV10 structure, as PBEsol's gap there plus the hybrid's change from it on a coarse mesh. The dielectric-dependent hybrid is PBE0 with its share of exact exchange set to 1 over PBEsol's mean optical permittivity there. G₀W₀'s gap is likewise PBEsol's plus its change, from PBEsol's orbitals in the primitive cell, with full-frequency screening and the basis extrapolated from cutoffs of 250 and 400 eV.", "definitions": "Permittivities are relative and at fixed strain, for one domain with classical ions at 0 K, and have no part from moving walls, hopping defects or carriers. a, b and c are the conventional axes of the ideal perovskite structure, as this cell deforms them. Where it shears them, values along a, b and c are along the three perpendicular directions that lie nearest to them. A mean is a third of the trace. A numerical range is for every force constant being 0.1 eV/Å² stiffer or softer, and a permittivity is given as over a value where a direction that carries a dipole is too flat to resolve. The permittivity between two fields is the change in electric displacement over the change in field, each applied to the relaxed cell. An axis's soft mode is the lowest transverse vibration that gives at least a tenth of the ions' permittivity along it, or else the one that gives most. Where several give about a tenth, a slight change in the forces can change which that is. Even with no strain, a film's plane can split equal vibrations, and so their share. A negative frequency is an imaginary one. A polar distortion is one that allows a polarisation which the ions on their ideal sites wouldn't, and may be only a dopant's off-centring. Shifts are from the nearest ideal sites, less the anions' mean shift. Their polarisation has no part from the electrons, and includes that of the atoms that move around a dopant or vacancy, which isn't ferroelectricity. Space groups hold within 0.012 Å, and coordinations are Hoppe's effective ones. A cell's framework is the bonds of the cations on Ti's sites, up to 1.3 times each one's mean length. The cell counts as its phase while it keeps most of the ideal framework's bonds, gains few others, and keeps roughly its shape, so it may be tilted, distorted, or rebuilt around a dopant.", "known_errors": ["Against measurements, where the first method is judged by marks that were set beforehand. In these checks alone, a cell with any polar distortion counts as having a 1/ε of 0, since none of the measured crystals is ferroelectric.", "1/ε of titanates and KTaO₃ at room temperature, in r²SCAN+rVV10, PBEsol and the LDA: 5 values are off by a mean 46%, 61% and 32%, or with signs −43%, −61% and −12% (mark 20%). That misses. Scored again afterwards, with each polar cell's own permittivity: 5 values are off by a mean 36%, 42% and 32%, or with signs −33%, −41% and −12%.", "1/ε of rutile, titanates and BaZrO₃ under 50 K, in r²SCAN+rVV10, PBEsol and the LDA: 6 values are off by a mean 32%, 49% and 31%, or with signs −27%, −49% and −2.7% (mark 20%). That misses.", "1/ε between undoped oxides or their axes, in r²SCAN+rVV10, PBEsol and the LDA: 20 changes are off by 23%, 24% and 26% of their mean size (mark 50%); the sign is right in 20, 20 and 20 of 20 (mark 80%). That passes. Scored again afterwards, with each polar cell's own permittivity: 20 changes are off by 24%, 26% and 26% of their mean size; the sign is right in 20, 19 and 20 of 20.", "Whether a crystal, alloy or strained film is ferroelectric when cold, in r²SCAN+rVV10, PBEsol and the LDA: it's right in 17, 15 and 17 of 19 (mark 80%). That passes.", "Anatase's soft mode under strain, with no measurement on strained rutile, in r²SCAN+rVV10, PBEsol and the LDA: 3 changes are off by 113%, 121% and 62% of their mean size (mark 50%); the sign is right in 3, 3 and 3 of 3 (mark 100%). That misses.", "SrTiO₃'s permittivity between ±1 MV/cm at room temperature, from a fit that is probably extrapolated, and which of two directions in rutile a field lowers more, in r²SCAN+rVV10, PBEsol and the LDA: 1 value is off by 39%, 54% and 17%, or with signs 39%, 54% and 17% (mark 30%); the sign is right in 1, 1 and 1 of 1 (mark 100%). That misses.", "Undoped oxides' soft modes at room temperature, in r²SCAN+rVV10, PBEsol and the LDA: 11 values are off by a mean 17%, 27% and 15%, or with signs −14%, −27% and −9% (mark 15%). That misses.", "Lattice constants from rutile to RuO₂, IrO₂ and SnO₂, in r²SCAN+rVV10, PBEsol and the LDA: 6 changes are off by 10%, 17% and 16% of their mean size (mark 20%); the sign is right in 6, 6 and 6 of 6 (mark 100%). That passes.", "Undoped oxides' lattice constants at room temperature, in r²SCAN+rVV10, PBEsol and the LDA: 12 values are off by a mean 0.2%, 0.3% and 1.2%, or with signs −0.2%, −0.3% and −1.2% (mark 0.5%). That passes.", "Undoped oxides' optical permittivity, which for the first method is PBEsol's on its structure, in r²SCAN+rVV10, PBEsol and the LDA: 7 values are off by a mean 15%, 16% and 15%, or with signs 15%, 16% and 15% (mark 10%). That misses.", "Undoped oxides' gaps, mostly optical ones, in HSE06, the dielectric-dependent hybrid, r²SCAN+rVV10, PBEsol and the LDA: 18 values are off by a mean 8%, 6%, 29%, 42% and 40%, or with signs −2.6%, 3.0%, −29%, −42% and −40% (mark 10%); 11 changes are off by 38%, 20%, 38%, 48% and 43% of their mean size (mark 50%); the sign is right in 10, 11, 10, 9 and 10 of 11 (mark 80%). That passes.", "A ferroelectric cell's permittivity is that of one frozen domain. So a dopant or strain that makes it more polar can lower it here, and yet raise it at room temperature, by bringing the Curie point nearer. No such permittivity has a check against measurements.", "A finer k-mesh moved a soft mode's force constant by up to 0.1 eV/Å² in rutile, anatase and SrTiO₃, which is about 3% of a permittivity of 100, and 30% of one of 1,000. Equivalent axes can differ by as much. Four cases were repeated whole on finer meshes, which moved their gaps by under 1%.", "In the first 63 repeats in Quantum ESPRESSO, with other potentials, PBEsol's 1/ε differed by a median 3%. Soft crystals differed more: KTaO₃'s permittivity was about 330 here and 2,500 there, and BaO's 109 and 75.", "The learned potential slightly favours polar forms. Of the first 135 cells that were searched again from another seed, two ended lower, by 1 and 4 meV per formula unit. "], "doubts": ["Some of these results are doubtful; see the notes after them."], "static_permittivity_normal_to_the_film": {"r²SCAN+rVV10": 49.6, "PBEsol": 59.5, "LDA": 145}, "static_permittivity_along_a_b_c": {"r²SCAN+rVV10": [66.3, 66.3, 66.3], "PBEsol": [76.7, 76.7, 76.7], "LDA": [162, 162, 162]}, "mean_static_permittivity": {"r²SCAN+rVV10": 66.3, "PBEsol": 76.7, "LDA": 162}, "principal_static_permittivities": {"r²SCAN+rVV10": [49.6, 74.6, 74.6], "PBEsol": [59.5, 85.3, 85.3], "LDA": [145, 170, 170]}, "optical_permittivity_along_a_b_c": {"PBEsol on the r²SCAN+rVV10 structure": [6.22, 6.22, 6.22], "PBEsol": [6.26, 6.26, 6.26], "LDA": [6.54, 6.54, 6.54]}, "normal to the film": {"static_permittivity's_numerical_range": {"r²SCAN+rVV10": [48.8, 50.5], "PBEsol": [58.2, 60.8], "LDA": [139, 153]}, "permittivity_between_fields_of_±1_MV_per_cm": {"r²SCAN+rVV10": 51.5, "PBEsol": 64.0, "LDA": 317}, "polarisation_gained_in_each_field_uC_per_cm2": {"r²SCAN+rVV10": [3.84, 5.11], "PBEsol": [4.54, 6.61], "LDA": [8.45, 47.56]}, "energy_stored_in_each_field_J_per_cm3": {"r²SCAN+rVV10": [1.83, 2.72], "PBEsol": [2.18, 3.6], "LDA": [3.74, 3.8]}}, "soft_mode_along_a_b_c_per_cm": {"r²SCAN+rVV10": [192, 192, 192], "PBEsol": [178, 178, 178], "LDA": [129, 129, 129]}, "its_share_of_the_ions'_permittivity": {"r²SCAN+rVV10": [0.75, 0.75, 0.75], "PBEsol": [0.7, 0.7, 0.7], "LDA": [0.69, 0.69, 0.69]}, "the_cell's_lowest_and_highest_optical_vibration_per_cm": {"PBEsol": [105, 791]}, "gap_eV": {"r²SCAN+rVV10": 2.55, "PBEsol": 2.12, "LDA": 1.92, "HSE06": 3.65, "dielectric-dependent hybrid": 3.59, "G₀W₀": 4.08}, "dielectric-dependent_hybrid's_share_of_exact_exchange": 0.161, "space_group": {"r²SCAN+rVV10": "R3m, with a polar distortion", "PBEsol": "R3m, with a polar distortion", "LDA": "R3m, with a polar distortion"}, "a_b_c_A": {"r²SCAN+rVV10": [3.957, 3.957, 3.957], "PBEsol": [3.945, 3.945, 3.945], "LDA": [3.907, 3.907, 3.906]}, "angles_deg": {"r²SCAN+rVV10": [88.6, 88.6, 88.6], "PBEsol": [88.7, 88.7, 88.7], "LDA": [88.8, 88.8, 88.8]}, "volume_per_formula_unit_A3": {"r²SCAN+rVV10": 61.89, "PBEsol": 61.35, "LDA": 59.58}, "mean_polar_shift_of_Ti_along_a_b_c_A": {"r²SCAN+rVV10": [0.083, 0.083, 0.083], "PBEsol": [0.079, 0.079, 0.079], "LDA": [0.049, 0.049, 0.047]}, "polarisation_of_the_ions'_shifts_by_formal_charges_uC_per_cm2": {"r²SCAN+rVV10": 18.8, "PBEsol": 18.2, "LDA": 11.4}, "mean_angle_at_the_anions_that_join_octahedra_deg": {"r²SCAN+rVV10": 173.7, "PBEsol": 173.9, "LDA": 176.2}, "as_a_film": {"normal_along_a_b_c": [0.58, 0.58, 0.58], "electrode's_a_A": {"r²SCAN+rVV10": [3.91], "PBEsol": [3.9], "LDA": [3.864]}, "strain_of_a_that_sets_the_plane_percent": {"r²SCAN+rVV10": [-2.4], "PBEsol": [-2.26], "LDA": [-2.12]}, "mean_stress_in_the_plane_GPa": {"r²SCAN+rVV10": -8.8, "PBEsol": -8.0, "LDA": -8.5}, "energy_over_the_stress-free_cell_meV_per_formula_unit": {"r²SCAN+rVV10": 75.6, "PBEsol": 64.3, "LDA": 63.9}}, "what_explains_them_in_r²SCAN+rVV10": {"by_element": {"Ba": {"mean_bond_A": 2.793, "shortest_bond_A": 2.766, "coordination": 11.9, "largest_shift_A": 0.08, "mean_PBEsol_born_charge_along_a_b_c_e": [2.81, 2.81, 2.81]}, "Ti": {"mean_bond_A": 1.953, "shortest_bond_A": 1.887, "coordination": 5.5, "largest_shift_A": 0.14, "mean_PBEsol_born_charge_along_a_b_c_e": [6.6, 6.6, 6.6]}, "O": {"largest_shift_A": 0.01, "mean_PBEsol_born_charge_along_a_b_c_e": [-3.14, -3.14, -3.14]}}, "framework's_bonds": {"ideal": 24, "lost": 0, "new": 0}, "valence_edge": {"over_the_mean_potential_at_the_oxygen_cores_eV": 122.06, "elements'_shares": {"O": 0.99}}, "conduction_edge": {"over_the_mean_potential_at_the_oxygen_cores_eV": 124.6, "elements'_shares": {"Ti": 0.91, "O": 0.07}}}, "changes": {"from": "perovskite BaTiO₃, as a (111) film at 0% biaxial strain", "1000 over the static permittivity normal to the film": {"r²SCAN+rVV10": 3.1, "PBEsol": 1.8, "LDA": -2.6, "methods_agree_on_the_sign": "no"}, "1000 over the mean static permittivity": {"r²SCAN+rVV10": -4.7, "PBEsol": -4.3, "LDA": -4.8, "methods_agree_on_the_sign": "yes"}, "the permittivity between fields of ±1 MV/cm normal to the film": {"r²SCAN+rVV10": -10.7, "PBEsol": -9.4, "LDA": 115.0, "methods_agree_on_the_sign": "no"}, "the gap, in eV": {"r²SCAN+rVV10": -0.17, "PBEsol": -0.17, "LDA": -0.2, "HSE06": -0.18, "dielectric-dependent hybrid": -0.25, "methods_agree_on_the_sign": "yes"}}, "r²SCAN+rVV10_structure": {"cell_A": [[4.002, 4.002, 0.093], [3.91, -3.91, 0.0], [-0.093, -0.093, -7.912]], "fractional_positions": {"Ba": "0.0045 0.0000 0.4978; 0.0045 0.0000 0.9978; 0.5045 0.5000 0.4978; 0.5045 0.5000 0.9978", "Ti": "0.0143 0.5000 0.7429; 0.0143 0.5000 0.2429; 0.5143 0.0000 0.7429; 0.5143 0.0000 0.2429", "O": "0.9949 0.5000 0.5043; 0.9949 0.5000 0.0043; 0.2432 0.2518 0.7525; 0.4949 0.0000 0.5043; 0.2432 0.2518 0.2525; 0.4949 0.0000 0.0043; 0.2432 0.7482 0.7525; 0.2432 0.7482 0.2525; 0.7432 0.2482 0.7525; 0.7432 0.7518 0.7525; 0.7432 0.2482 0.2525; 0.7432 0.7518 0.2525"}}, "notes_on_the_results": {"doubts": ["The functionals differ more than twofold on the static permittivity normal to the film.", "In the LDA a field of 1 MV/cm seems to switch the cell to another polarisation or form, which may even lie slightly lower, so the permittivity between the fields includes that jump, and may not be reversible.", "In r²SCAN+rVV10, PBEsol and the LDA the cell is polar, so its permittivity may be a frozen ferroelectric's, and far from that at room temperature."]}, "run_times": ["a search with the learned potential PET-MAD, 3 runs (20 atoms): 76 to 105 s each on 16 vCPUs (AMD EPYC).", "PBEsol relaxation in VASP, 7 runs (20 atoms): 138 to 1,332 s each on 16 vCPUs (AMD EPYC, Intel Xeon).", "PBEsol forces on displaced atoms in VASP, 4 runs (20 atoms): 714 to 845 s each on 16 vCPUs (AMD EPYC).", "r²SCAN+rVV10 relaxation in VASP, 3 runs (20 atoms): 628 to 2,132 s each on 16 vCPUs (AMD EPYC, Intel Xeon).", "PBEsol permittivity and Born charges by perturbation theory in VASP, 3 runs (20 atoms): 504 to 1,120 s each on 16 vCPUs (AMD EPYC, Intel Xeon).", "r²SCAN+rVV10 forces on displaced atoms in VASP, 4 runs (20 atoms): 693 to 923 s each on 16 vCPUs (AMD EPYC, Intel Xeon).", "r²SCAN+rVV10 relaxation under constant forces in VASP, 2 runs (20 atoms): 755 to 1,313 s each on 16 vCPUs (AMD EPYC, Intel Xeon).", "r²SCAN+rVV10 levels on a fine mesh in VASP (20 atoms): 315 s on 16 vCPUs (AMD EPYC).", "PBEsol relaxation under constant forces in VASP, 2 runs (20 atoms): 195 to 245 s each on 16 vCPUs (AMD EPYC, Intel Xeon).", "PBEsol levels on a fine mesh in VASP, 3 runs (20 atoms): 181 to 291 s each on 16 vCPUs (AMD EPYC).", "LDA relaxation in VASP, 3 runs (20 atoms): 174 to 1,963 s each on 16 vCPUs (AMD EPYC, Intel Xeon).", "LDA forces on displaced atoms in VASP, 3 runs (20 atoms): 123 to 547 s each on 16 vCPUs (AMD EPYC).", "LDA permittivity and Born charges by perturbation theory in VASP (20 atoms): 513 s on 16 vCPUs (AMD EPYC).", "LDA relaxation under constant forces in VASP, 2 runs (20 atoms): 321 to 472 s each on 16 vCPUs (AMD EPYC, Intel Xeon).", "LDA levels on a fine mesh in VASP (20 atoms): 155 s on 16 vCPUs (AMD EPYC).", "HSE06 single point in VASP, 2 runs (20 atoms): 345 to 410 s each on 32 vCPUs (AMD EPYC).", "dielectric-dependent hybrid single point in VASP (20 atoms): 240 s on 32 vCPUs (AMD EPYC).", "PBEsol levels corrected by G₀W₀ in VASP (5 atoms): 1,120 s on 32 vCPUs (AMD EPYC)."]}